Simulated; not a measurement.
{"formula": "CdGeN2", "space_group": "I-42d", "property": "point defect", "of": {"defect": "Ge on Cd's site"}, "method": {"name": "DD-RSH-CAM supercell at one k-point, with the atoms held where r²SCAN left them after a search in PBEsol, and corrected for its size", "program": "VASP 6.6.1, with our DFT code for the band gap and the permittivities, and pydefect 0.10.1 for the correction"}, "notes": ["Charges from +2 to 0 were calculated, in a supercell of 64 atoms whose images lie 9.8 Å apart. There, at one mean-value k-point, away from Γ, VASP relaxed nine defect structures with PBEsol, and then, with r²SCAN, the best at each charge that the defect held. A relaxation stops, often at its first step in the second functional, once it is predicted to gain under 4 meV more in the first or 8 meV in the second, and that gain is counted. One that runs out of steps may have up to 50 meV left. The size correction (after Kumagai and Oba) uses a static permittivity of 11.3 to 12.5 by axis.", "Only the nearest neighbours are listed, so longer bonds may be left out.", "A shallow level's depth isn't the hybrid's own, since the model takes its mass and permittivity from the study in r²SCAN.", "The remaining notes are on the crystal's structure and ground state.", "The gap in r²SCAN is typically 20 to 30% too narrow, by our tests."], "caution": "Some of these results are doubtful; see the notes after them.", "values": {"host_band_gap_eV": 2.24, "stable_charges": [2, 1, 0], "further_charges_may_be_stable": true, "transition_levels": [{"charges": "+2/+1", "above_valence_band_eV": 2.18, "below_conduction_band_eV": 0.06, "kind": "shallow donor"}, {"charges": "+1/0", "above_valence_band_eV": 2.23, "below_conduction_band_eV": 0.02, "kind": "shallow donor"}]}, "structure": {"cell": {"a": 4.92, "c": 8.624}, "sites": [["Cd", "4a", 0, 0, 0], ["Ge", "4b", 0, 0, 0.5], ["N", "8d", 0.3186, 0.25, 0.125]], "relaxed_in": "r²SCAN", "starting_structure": "a calculated one from the Materials Project"}, "ground_state": {"method": "r²SCAN", "program": "our DFT code", "energy_above_hull_meV_per_atom": 10, "magnetic_order": "none"}, "notes_on_the_results": {"notes": ["VASP then ran DD-RSH-CAM on two of the defect's structures and on the perfect cell, with the atoms held. Those are the states that were stable in r²SCAN or might become so, and the hybrid hasn't tested any other charge. The valence-band top is the perfect cell's highest level, moved by r²SCAN's step from its k-point to the true top, and the gap of 2.2 eV is DD-RSH-CAM's by our DFT code. DD-RSH-CAM's share of exact exchange falls from 100% at short range to 16% at long range, which is the inverse of the crystal's electronic permittivity, and is half way between at 0.3 Å.", "As the Fermi level rises through the gap, the defect's charge goes from +2 to +1, then 0. (+2/+1) is shallow: no deeper state of its electron was found, and a hydrogen-like model with a calculated band mass of 0.16 free-electron masses binds it by roughly 0.063 eV. (+1/0) is shallow: no deeper state of its electron was found, and a hydrogen-like model with a calculated band mass of 0.16 free-electron masses binds it by roughly 0.016 eV. No negative state was found to be stable in the gap.", "Counting from the valence-band top, the study from r²SCAN's energies, in HSE06's gap of 2.0 eV, has (+2/+1) shallow, about 0.063 eV from the conduction-band bottom by a hydrogen-like model; (+1/0) shallow, about 0.016 eV from the conduction-band bottom by a hydrogen-like model.", "At a charge of +2, it has 4 N at 1.96 Å, where Cd had 4 N at 2.27 Å.", "No run was made at a negative charge, since the search stops where PBEsol shows no level of the defect's own for more electrons, so such a state isn't ruled out.", "The remaining notes are on the crystal's structure and ground state.", "The crystal lies 10 meV per atom above another structure of this formula, one from the Materials Project in space group Pna2_1."], "on_the_method": {"known_error": "This sort of defect wasn't checked systematically, but donors' levels deeper than 0.1 eV were 0.4 eV from measured ones on average, and anion vacancies' 0.2 eV."}}, "run_times": {"this_property": ["Our DFT code, r²SCAN DFPT permittivity and Born charges with their ground state (8 atoms, 200 k-points, 600-point k-mesh for the density and further k-points of its own for the field's response): 39 s on 16 vCPUs (AMD EPYC).", "Our DFT code, RPA@r²SCAN dielectric matrix at one q-point with its ground state (8 atoms, 9 k-points, 937 empty bands, 150 eV screening cutoff): 12 s on 16 vCPUs (Intel Xeon).", "Our DFT code, DD-RSH-CAM single point (8 atoms, 128 k-points): 22 s on 16 vCPUs (Intel Xeon).", "Our DFT code, DD-RSH-CAM's screened stand-in single point with band energies (8 atoms, 128 k-points, bands at 1 k-point): 41 s on 16 vCPUs (Intel Xeon).", "Our DFT code, r²SCAN single point (8 atoms, 5×5×5 k-mesh): 8 s on 4 vCPUs (AMD EPYC).", "Our DFT code, HSE06 single point with band energies (8 atoms, 128 k-points, bands at 1 k-point): 18 s on 16 vCPUs (AMD EPYC).", "Our DFT code, r²SCAN single point with band energies (8 atoms, 6×6×6 k-mesh, bands at 4 k-points): 10 s on 4 vCPUs (AMD EPYC).", "Our DFT code, r²SCAN DFPT Γ-point phonons, permittivity and Born charges with their ground state (8 atoms, 200 k-points, 600-point k-mesh for the density and further k-points of its own for the field's response): 42 s on 16 vCPUs (AMD EPYC).", "pydefect, finite-size charge corrections, 8 runs: 1 to 3 s each on 4 vCPUs, summing to 18 s.", "Its runs, timed or not, include those on the perfect crystal, and the semilocal search for the defect's structures."]}}